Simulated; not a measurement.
{"formula": "Cu(IO3)(OH)", "space_group": "Pnma", "property": "lattice thermal conductivity", "of": {"temperature_K": 600}, "method": {"name": "the phonons' Boltzmann equation with three-phonon, four-phonon and isotope scattering but none by spins, and wave-like tunnelling between branches, on forces from r²SCAN+rVV10", "program": "The DFT code, phono3py 4.13 and FourPhonon 1.3, with our own scripts for the force constants", "known_error": "In our tests near 300 K, some in PBEsol, crystals that were too anharmonic for this method or had imaginary modes came out at 0.3 to 4 times the measured value."}, "notes": ["The forces are those of the antiferromagnetic state that was calculated, at 0 K. Heat that the spins carry is left out, and so is their scattering of phonons. That scattering would lower the lattice's part, above all where the spins are disordered. In our test at 300 K, MnF₂, MnO and MnTe, and NiO and Fe₂O₃ with a U, came out at 0.7 to 1.4 times their measured conductivities, but Cr₂O₃ at 3.4 times.", "An element's sites are numbered in the order in which the structure lists them.", "Wavevectors q are in the reciprocal axes of the conventional cell.", "The values leave out spin–orbit coupling.", "The remaining notes are on the crystal's structure and ground state.", "Without a U, the gap in r²SCAN+rVV10 of a compound with moments on an open d shell can be several times too narrow.", "r²SCAN+rVV10 can choose the wrong magnetic order, or give one to a crystal that really has none."], "caution": "Some of these results are doubtful; see the notes after them.", "structure": {"cell": {"a": 10.945, "b": 6.753, "c": 4.479}, "sites": [["Cu", "4a", 0, 0, 0], ["H", "4c", -0.0051, 0.25, 0.4107], ["I", "4c", 0.2397, 0.25, 0.0245], ["O", "4c", 0.0254, 0.25, 0.2042], ["O", "4c", 0.3797, 0.25, 0.8098], ["O", "8d", 0.1592, 0.051, 0.8149]], "relaxed_in": "r²SCAN+rVV10", "starting_structure": "a measured one from the Crystallography Open Database"}, "values": {"conductivity_W_per_m_K": null}, "ground_state": {"method": "r²SCAN+rVV10", "program": "dft", "energy_above_hull_meV_per_atom": 0, "magnetic_order": "antiferromagnetic"}, "notes_on_the_results": {"notes": ["The conductivity isn't settled, since the calculation gives its phonons a mean width of 10.8% of their frequencies, which is too wide for the method, whose limit is 8%. That width may be the method's error, since the crystal has stiff bonds, with phonons up to 3431 cm⁻¹, and where such bonds swing, as in a molecular ion, this method can overstate four-phonon scattering. Without four-phonon scattering, whose calculated rates are unsure once they are so high, the mean width would be 3.3%. The fitted force constants give no imaginary phonon.", "Much of the heat would pass by tunnelling between modes, which this method overestimates in a crystal of weakly bound layers, chains or molecules. The solution itself came to 1.89 W/(m K), as a mean over directions. That and the figures below may be far off, and count as no values. In our tests, crystals that were too anharmonic mostly came out at 0.4 to 0.9 times their measured conductivities, but CuI at 4 times. The force constants were fitted to the forces in 50 randomly displaced supercells, with Born charges found by perturbation theory with PBEsol+U, on the crystal as relaxed in that, with a U of 7 eV on Cu.", "By direction, the solution came to 1.76 W/(m K) along a, 2.40 along b and 1.52 along c. The lowest isn't settled, since much of it is tunnelling between modes, which this method overestimates across weakly bound layers or chains. The middle principal value, 1.76, may be too high, since 46% of it is tunnelling between modes, which this method overestimates across weakly bound chains or molecules.", "The heat capacity is 3.03 MJ/(m³ K). In displacements as large as classical thermal motion's, the cubic forces are 27% of the harmonic ones. The strongest bonds set that figure, which says little of a loosely held atom. Over all the modes, most of which carry little heat, the phonons' widths are on average 10.8% of their frequencies, and would be 3.3% without four-phonon scattering. Four-phonon collisions make 26% of the scattering of those that carry the heat.", "Half of the heat is carried by phonons below 55 cm⁻¹, and nine tenths below 179, in a spectrum that reaches 3431 and whose widest gap runs from 1047 to 3369. Half is carried by free paths of over 5.4 nm, in modes that hold 1.8% of the heat capacity. Half is carried by phonons that are faster than 2.0 km/s, and half by those that live longer than 2.6 ps. These medians follow whichever modes still carry the heat, so more scattering can raise them.", "By frequency, in steps of 50 cm⁻¹ from zero, the shares of the heat are 45, 32, 11, 4, 2, 1 and 2%, with 4% above 350. By branch, counted from the lowest at each wavevector, the first 6 carry 22, 19, 17, 5, 5 and 1%, and the other 78 together 31%.", "These are the 8 modes with the largest shares of the heat on this mesh of 189 wavevectors, each with its number of equivalent wavevectors, its frequency, speed and lifetime, and their joint share: branch 3 at q = (0, 1/7, 0), ×2, 32 cm⁻¹, 4.3 km/s, 12 ps, 3.5%; branch 3 at q = (0, 1/7, 1/9), ×4, 41 cm⁻¹, 4.0 km/s, 5.8 ps, 3.0%; branch 3 at q = (0, 0, 1/9), ×2, 21 cm⁻¹, 2.6 km/s, 23 ps, 3.0%; branch 2 at q = (0, 1/7, 0), ×2, 20 cm⁻¹, 2.8 km/s, 20 ps, 2.4%; branch 2 at q = (1/3, 0, 0), ×2, 27 cm⁻¹, 2.6 km/s, 10 ps, 1.9%; branch 2 at q = (0, 1/7, 1/9), ×4, 26 cm⁻¹, 2.4 km/s, 9.6 ps, 1.8%; branch 1 at q = (1/3, 1/7, 1/9), ×8, 26 cm⁻¹, 2.3 km/s, 4.9 ps, 1.7%; branch 1 at q = (0, 1/7, 1/9), ×4, 18 cm⁻¹, 1.8 km/s, 16 ps, 1.7%. The modes nearest Γ also stand for the longer waves that the mesh misses, so their shares, and those of the lowest frequencies, depend on the mesh. The four-phonon rates are sampled at random, so the lifetime and share of a mode that is scattered mostly that way can be far off.", "It would be 27% higher without four-phonon scattering, the same with one isotope of each element, and the same by relaxation times, which treat every collision as resisting the flow. Tunnelling between modes gives 38% of it, or 0.71 W/(m K), which is left out of the shares of the heat above. Our own correction for the longest sound waves, which phono3py's mesh samples poorly, gives 7% of the conductivity. In grains of 100 nm, whose walls scatter every phonon, it is 1.76 W/(m K), or 93% as much. That includes 0.72 W/(m K) of tunnelling, which was calculated again with the walls' scattering added to the modes' widths. Of the heat in those grains, tunnelling aside, half is carried below 59 cm⁻¹ and nine tenths below 193, and the lowest three branches carry 54%. Tunnelling isn't calculated again for the mean values without four-phonon scattering and with one isotope of each element, but is held at 0.71 W/(m K).", "By the fitted force constants, the lowest optical mode at Γ is 59 cm⁻¹, with 81% of its kinetic energy on Cu and 18% on O (12% on O3); and the lowest mode of the waves that double the cell, at q = (1/2, 0, 0), is 31 cm⁻¹, moving the atoms mostly along c, with 51% of its kinetic energy on I, 27% on O (13% on O3) and 21% on Cu. Under 40 cm⁻¹ the fit can be off by tens of cm⁻¹, and can hide a weak instability. A mode can be low because its atoms are heavy, so these shares needn't show which atom is held most loosely.", "At 600 K its phonons are strongly damped. Heat then also shifts their frequencies, which is left out, and can change the value by a third or more. The widths and the four-phonon share may be too high, and the conductivity too low, since the crystal has stiff bonds, with phonons up to 3431 cm⁻¹, and where such bonds swing, as in a molecular ion, this method can overstate four-phonon scattering. Hydrogen's zero-point motion is large, and its effect on the force constants is left out. In our test, r²SCAN gave LiH 1.5 times its measured conductivity, and NaH 3 times a pressed pellet's.", "A separate calculation of its harmonic spectrum, by frozen waves, found no imaginary mode at its own wavevectors.", "The remaining notes are on the crystal's structure and ground state.", "Its cell's c ends 6% shorter than in the measured structure from which it began. The calculation leaves out thermal and zero-point expansion."]}, "run_times": {"this_property": ["Drawing of randomly displaced supercells: 3 s on 4 vCPUs (Intel Xeon).", "r²SCAN+rVV10 single point, 54 runs (spin-polarised): from 25 s (84 atoms, 2×2×2 k-mesh) to 2.5 min (140 atoms, 12 k-points) on 16 vCPUs (AMD EPYC), summing to 52 min.", "PBEsol+U single point, 2 runs (28 atoms, 36 k-points, spin-polarised): 23 to 24 s each on 4 vCPUs (AMD EPYC).", "PBEsol+U search for the lowest filling of the orbitals (28 atoms, 8 k-points, spin-polarised, light settings): 24 s on 4 vCPUs (AMD EPYC).", "PBEsol+U relaxation, 2 runs (28 atoms, spin-polarised): 21 s (120 k-points, 2 steps) and 31 s (36 k-points, 11 steps) on 16 vCPUs (AMD EPYC).", "PBEsol+U single point with band energies, 3 runs (28 atoms, 120 k-points, spin-polarised): from 26 s (bands at 35 k-points) to 41 s (bands at 90 k-points) on 16 vCPUs (AMD EPYC), summing to 98 s.", "PBEsol+U DFPT permittivity and Born charges with their ground state (28 atoms, 48 k-points, further k-points of its own for the field's response, spin-polarised): 77 s on 16 vCPUs (AMD EPYC).", "phono3py and FourPhonon, phonon Boltzmann transport with three-phonon scattering and randomly sampled four-phonon processes, after a fit of force constants to given forces (28 atoms, 189 three-phonon q-points): 6.5 min on 16 vCPUs (AMD EPYC).", "Together these used 17 vCPU-hours."]}}